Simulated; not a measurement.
{"formula": "ZnIn2S4", "space_group": "Fd-3m", "property": "lattice thermal conductivity", "of": {"temperature_K": 600}, "method": {"name": "the phonons' Boltzmann equation with three-phonon, four-phonon and isotope scattering, and wave-like tunnelling between branches, on forces from r²SCAN", "program": "The DFT code, phono3py 4.13 and FourPhonon 1.3, with our own scripts for the force constants", "known_error": "In our test of r²SCAN near 300 K on 7 crystals with such strongly damped phonons, it was typically a factor of 1.4 from the measured value, and mostly too low."}, "notes": ["The crystal is taken as perfectly ordered, and any mixing of its elements on one kind of site, as in a solid solution, would usually lower the conductivity, and greatly if their masses differ widely.", "The conductivity is a mean over directions, for the perfect lattice as it is at 0 K, whether or not that survives to this temperature.", "The force constants were fitted to the forces in 44 randomly displaced supercells, with Born charges found by perturbation theory with r²SCAN.", "The strongest bonds set the cubic forces' share, which says little of a loosely held atom.", "The carriers' medians are weighted by the heat that each mode carries, and that of the free path needn't be the product of the other two. These medians follow whichever modes still carry the heat, so more scattering can raise them.", "Branches are counted from the lowest at each wavevector.", "The phonons' mesh has 729 wavevectors, and a listed mode's share of the heat is that of all its equivalent wavevectors together. The modes nearest Γ also stand for the longer waves that the mesh misses, so their shares, and those of the lowest frequencies, depend on the mesh. The four-phonon rates are sampled at random, so the lifetime and share of a mode that is scattered mostly that way can be far off.", "Tunnelling between branches is in the conductivity, and is left out of the shares of the heat and of the medians.", "The grains' walls are taken to scatter every phonon.", "Wavevectors q are in the reciprocal axes of the conventional cell.", "The remaining notes are on the crystal's structure and ground state.", "The gap in r²SCAN is typically 20 to 30% too narrow, by our tests."], "caution": "Some of these results are doubtful; see the notes after them.", "structure": {"origin_choice": 2, "cell": {"a": 10.641}, "sites": [["Zn", "8a", 0.125, 0.125, 0.125], ["In", "16d", 0.5, 0.5, 0.5], ["S", "32e", 0.254, 0.254, 0.254]], "relaxed_in": "r²SCAN", "starting_structure": "a calculated one from the Materials Project"}, "values": {"conductivity_W_per_m_K": 3.0, "isotopically_pure_conductivity_W_per_m_K": 3.0, "conductivity_in_100_nm_grains_W_per_m_K": 1.9, "frequency_below_which_heat_is_carried_in_100_nm_grains_cm-1": {"50%": 49, "90%": 119}, "percent_of_heat_by_the_lowest_three_branches_in_100_nm_grains": 63, "lattice_thermal_diffusivity_mm2_per_s": 1.6, "isochoric_heat_capacity_MJ_per_m3_K": 1.88, "heat_carriers": {"median_free_path_nm": 61, "median_speed_km_per_s": 2.8, "median_lifetime_ps": 23, "percent_of_heat_capacity_that_carries_half_the_heat": 0.38}, "frequency_below_which_heat_is_carried_cm-1": {"50%": 33, "90%": 94}, "percent_of_heat_by_frequency_cm-1": {"0 to 20": 12, "20 to 40": 45, "40 to 60": 20, "60 to 80": 9, "80 to 100": 5, "100 to 120": 3, "120 to 140": 1, "140 to 160": 1, "over 160": 4}, "percent_of_heat_by_branch": {"1": 26, "2": 29, "3": 21, "4": 1, "5": 2, "6": 6, "7 to 42": 14}, "modes_that_carry_the_most_heat": [{"branch": 3, "at": "q = (1/9, 1/9, 1/9)", "equivalent_wavevectors": 8, "frequency_cm-1": 33, "speed_km_per_s": 5.4, "lifetime_ps": 41, "percent_of_heat": 12.3}, {"branch": 1, "at": "q = (1/9, 1/9, 1/9)", "equivalent_wavevectors": 8, "frequency_cm-1": 14, "speed_km_per_s": 2.3, "lifetime_ps": 92, "percent_of_heat": 5.2}, {"branch": 2, "at": "q = (1/9, 1/9, 1/9)", "equivalent_wavevectors": 8, "frequency_cm-1": 14, "speed_km_per_s": 2.3, "lifetime_ps": 92, "percent_of_heat": 5.2}, {"branch": 1, "at": "q = (2/9, 0, 0)", "equivalent_wavevectors": 6, "frequency_cm-1": 21, "speed_km_per_s": 3.0, "lifetime_ps": 81, "percent_of_heat": 5.1}, {"branch": 2, "at": "q = (2/9, 0, 0)", "equivalent_wavevectors": 6, "frequency_cm-1": 21, "speed_km_per_s": 3.0, "lifetime_ps": 81, "percent_of_heat": 5.1}, {"branch": 2, "at": "q = (2/9, 2/9, 0)", "equivalent_wavevectors": 12, "frequency_cm-1": 30, "speed_km_per_s": 2.9, "lifetime_ps": 44, "percent_of_heat": 4.6}, {"branch": 1, "at": "q = (1/3, 1/9, 1/9)", "equivalent_wavevectors": 24, "frequency_cm-1": 29, "speed_km_per_s": 2.8, "lifetime_ps": 24, "percent_of_heat": 4.2}, {"branch": 2, "at": "q = (1/3, 1/9, 1/9)", "equivalent_wavevectors": 24, "frequency_cm-1": 32, "speed_km_per_s": 2.5, "lifetime_ps": 28, "percent_of_heat": 4.0}], "heat_capacity_weighted_anharmonic_linewidth_percent_of_frequency": 5.7, "cubic_forces_at_classical_thermal_displacements_percent_of_harmonic": 26, "four_phonon_percent_of_heat_carrying_phonons_scattering": 16, "tunnelling_percent_of_conductivity": 12}, "ground_state": {"method": "r²SCAN", "program": "dft", "energy_above_hull_meV_per_atom": 0, "magnetic_order": "none"}, "notes_on_the_results": {"notes": ["The conductivity would be 18% higher without four-phonon scattering, and unchanged in the relaxation-time approximation.", "Our own correction for the longest sound waves, which phono3py's mesh samples poorly, gives 16% of the conductivity.", "Tunnelling isn't calculated again for the mean values without four-phonon scattering, with one isotope of each element and in grains, but is held at 0.35 W/(m K).", "By the fitted force constants, the lowest optical mode at Γ is 53 cm⁻¹, with 87% of its kinetic energy on In and 13% on S; and the lowest mode of the waves that double the cell, at L, is 48 cm⁻¹, moving the atoms mostly across the wavevector, with 69% of its kinetic energy on In and 23% on S.", "At 600 K its phonons are strongly damped. Heat then also shifts their frequencies, which is left out, and can change the value by a third or more.", "A separate calculation of its harmonic spectrum, by frozen waves, found no imaginary mode at its own wavevectors."]}, "run_times": {"this_property": ["Drawing of randomly displaced supercells: 1 s on 4 vCPUs (Intel Xeon).", "r²SCAN single point, 48 runs: from 7 s (42 atoms, 9 k-points) to 35 s (70 atoms, 2×2×2 k-mesh) on 16 vCPUs (AMD EPYC), summing to 13 min.", "r²SCAN DFPT permittivity and Born charges with their ground state (14 atoms, 4×4×4 k-mesh, further k-points of its own for the field's response): 14 s on 16 vCPUs (AMD EPYC).", "phono3py and FourPhonon, phonon Boltzmann transport with three-phonon scattering and randomly sampled four-phonon processes, after a fit of force constants to given forces (14 atoms, 729 three-phonon q-points): 93 s on 16 vCPUs (AMD EPYC).", "Together these used 3.9 vCPU-hours."]}}